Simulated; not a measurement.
{"formula": "LaTiAs", "space_group": "P4/nmm", "property": "electric field gradients and quadrupole couplings", "method": {"name": "r²SCAN", "program": "dft", "known_error": "These runs use the DFT code's usual PAW data, as the ground state did."}, "notes": ["The gradients are for atoms at rest. Vzz is the tensor's principal value of largest size. A coupling is the size of eQVzz/h, for the isotope's tabulated quadrupole moment Q (Stone, IAEA, INDC(NDS)-0833, 2021).", "The gradients are those of the magnetic state, whose order, uneven filling of the orbitals or slight distortion can give a site a gradient or an asymmetry that the structure's symmetry forbids. Where it makes a site's atoms differ, the largest is given. An NQR line leaves out the hyperfine field of that order, which would split it.", "The remaining notes are on the crystal's structure and ground state.", "r²SCAN can give a metal moments that are too large, or that the real one lacks, and can choose the wrong order."], "caution": "Some of these results are doubtful; see the notes after them.", "values": {"sites": {"La": {"Vzz_1e21_V_per_m2": 1.03, "asymmetry": 0.0, "isotope": "139La", "quadrupole_coupling_size_MHz": 5.13, "highest_NQR_line_MHz": 1.1}, "Ti": {"Vzz_1e21_V_per_m2": 1.89, "asymmetry": 0.0, "isotope": "49Ti", "quadrupole_coupling_size_MHz": 11.3, "highest_NQR_line_MHz": 2.42}, "As": {"Vzz_1e21_V_per_m2": 2.56, "asymmetry": 0.0, "Vzz_axis": "along c", "isotope": "75As", "quadrupole_coupling_size_MHz": 19.2, "highest_NQR_line_MHz": 9.61}}}, "structure": {"origin_choice": 2, "cell": {"a": 4.062, "c": 8.369}, "sites": [["La", "2c", 0.25, 0.25, 0.349], ["Ti", "2a", 0.75, 0.25, 0], ["As", "2c", 0.25, 0.25, 0.788]], "relaxed_in": "r²SCAN", "starting_structure": "a calculated one from the Alexandria database"}, "ground_state": {"method": "r²SCAN", "program": "dft", "energy_above_hull_meV_per_atom": 140, "magnetic_order": "antiferromagnetic"}, "notes_on_the_results": {"notes": ["By Löwdin's projections in the DFT code, As's p orbital along the axis of Vzz holds 1.32 electrons, and the two across it 1.30 each on average. These counts move charge from anions to cations, so they compare only between sites with like neighbours, and to about 0.03 electron. In our tests an imbalance of under 0.2 electron followed the gradient poorly.", "At La and Ti, a coarser mesh of k-points may change the gradient by up to a quarter, or by 0.04 × 10²¹ V/m² where it is small."]}, "run_times": {"this_property": ["r²SCAN single point with electric field gradients (6 atoms, 2,744 k-points, spin-polarised): 10 min on 4 vCPUs (Intel Xeon).", "r²SCAN single point with electric field gradients on a coarser k-mesh as a check (6 atoms, 1,280 k-points, spin-polarised): 2.1 min on 4 vCPUs (Intel Xeon).", "r²SCAN single point, 2 runs (6 atoms, 576 k-points, spin-polarised): 3.0 to 4.1 min each on 4 vCPUs (Intel Xeon).", "Together these used 77 vCPU-minutes."]}}